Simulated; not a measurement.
{"formula": "NaCu2UI8", "space_group": "P-1", "property": "altermagnetism and spin splitting", "method": {"name": "r²SCAN+U (U = 1 eV on uranium)", "program": "dft", "known_error": "Its classing of a given order agreed with a second analysis for all 137 antiferromagnets in our tests, so it is as sure as the calculated order and structure."}, "notes": ["The values leave out spin–orbit coupling.", "The remaining notes are on the crystal's structure and ground state.", "r²SCAN binds monovalent Cu in halides too weakly against divalent Cu and the metal, by 0.3 to 0.5 eV for each Cu atom in our tests against measurement. So it makes the real CuCl, CuBr and CuI unstable, and halides with less Cu too stable.", "The moments on uranium are the spins alone, without the orbital moment, which opposes the spin and is usually as large or larger. The real moments on uranium, and their order, may be quite different, or they may vanish.", "The ground state's band edges weren't searched for again with spin–orbit coupling, so its gap with that may be too wide. The ground state's two gaps alone don't show whether spin–orbit coupling has inverted the bands.", "In our tests on UO₂, CeO₂ and CeF₃, the gap in r²SCAN+U was about 1 to 3 eV too narrow (against the measured gaps in Chen and Kaltsoyannis, J. Phys. Chem. C 126, 11426, 2022; Lukens et al., Chemical Science, 2023; and Itoh et al., Journal of Luminescence, 2009).", "r²SCAN+U can choose the wrong magnetic order, or give one to a crystal that really has none."], "values": {"is_altermagnet": false, "largest_spin_moment_within_a_sphere_μB": 2.09}, "structure": {"cell": {"a": 7.465, "b": 7.67, "c": 8.92, "alpha": 69.2, "beta": 90.05, "gamma": 82.03}, "sites": [["Na", "1a", 0, 0, 0], ["Cu", "2i", 0.4652, 0.3826, 0.1414], ["U", "1b", 0, 0, 0.5], ["I", "2i", 0.1273, 0.2367, 0.6665], ["I", "2i", 0.1394, 0.2569, 0.1838], ["I", "2i", 0.3644, 0.7459, 0.5747], ["I", "2i", 0.3957, 0.7411, 0.069]], "relaxed_in": "r²SCAN+U (U = 1 eV on uranium)", "starting_structure": "a calculated one from the Alexandria database"}, "ground_state": {"method": "r²SCAN+U", "program": "dft", "energy_above_hull_meV_per_atom": 35, "magnetic_order": "antiferromagnetic"}, "notes_on_the_results": {"notes": ["In the calculated order, spins are parallel out to 7.47 Å, and opposed in all of the U–U pairs at 7.67 Å and in all at 8.92 Å. The real crystal's pattern can be another.", "It isn't an altermagnet, since a translation takes one spin's atoms to the other's, which makes the two spins' bands the same at every k-point. None of the orders that were searched is one."]}}